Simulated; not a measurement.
{"formula": "Ca4Ni3Cu", "space_group": "Pmm2", "property": "optical response and colour of a metal", "method": {"name": "r²SCAN", "program": "dft", "known_error": "In our tests on 21 metals, its reflectance near 633 nm missed the measured one by 4 percentage points in the median, but by 19 to 28 in copper, TiN and AuAl₂, and in an earlier test by 38 in VN."}, "notes": ["The spectrum is that of independent particles, without local fields or spin–orbit coupling. The free electrons' damping isn't calculated, but taken as 0.1 eV. The transitions between bands are smeared by 0.1 eV, and their lifetimes, which would smooth peaks and dips, are left out.", "A reflectance is a flat surface's at normal incidence, and the colour is that of its mirror reflection in daylight. They and ε are means over polarisations. The film is free-standing and has that mean ε, and the sunlight is AM1.5G. The sphere is far smaller than the wavelength, and a value for a range is a mean over photon energy. The dip is the lowest clear local minimum from 390 to 750 nm, and its place is only rough.", "The lowest plasmon is taken as the first energy at which ε₁ rises through zero with an ε₂ under 2, or under 5 if that zero is sharp. The strongest peak of energy loss can lie far higher."], "structure": {"cell": {"a": 4.062, "b": 4.207, "c": 10.39}, "sites": [["Ca", "1a", 0, 0, 0], ["Ca", "1b", 0, 0.5, 0.4993], ["Ca", "1c", 0.5, 0, 0.7097], ["Ca", "1d", 0.5, 0.5, 0.2195], ["Ni", "1a", 0, 0, 0.3112], ["Ni", "1b", 0, 0.5, 0.8025], ["Ni", "1c", 0.5, 0, 0.4037], ["Cu", "1d", 0.5, 0.5, 0.9128]], "relaxed_in": "r²SCAN", "starting_structure": "a calculated one from the Alexandria database"}, "values": {"unscreened_plasma_energy_of_free_electrons_eV": 2.94, "least_unscreened_plasma_energy_over_polarisations_eV": 2.41, "polarisation_of_plasmon_and_onset": "along a", "lowest_plasmon_eV": 7.25, "interband_onset_eV": null, "reflectance_percent": {"450 nm": 50, "550 nm": 51, "633 nm": 50, "650 nm": 51}, "permittivity_at_633_nm": {"ε1": -1.9, "ε2": 14}, "dip_in_reflectance": {"wavelength_nm": 600, "reflectance_percent": 49}, "interband_ε2": {"0.5 eV": 61, "0.75 eV": 36, "1 eV": 24, "1.25 eV": 18, "1.5 eV": 17, "2 eV": 13, "3 eV": 8.8, "5 eV": 3.1}, "plasmonic_quality_−ε1/ε2_at_633_nm": 0.14, "colour_CIELAB": {"L*": 76, "a*": -1, "b*": -1, "C*": 2}, "sunlight_absorbed_by_an_opaque_piece_percent": 45, "daylight_through_a_10_nm_film_percent": 32, "width_of_hyperbolic_range_eV": 0.0, "absorption_of_a_small_sphere_in_water_um2_per_um3": {"400 to 700 nm": 21, "700 to 1350 nm": 7.4}, "mean_interband_ε2_from_800_to_2500_nm": 28}, "ground_state": {"method": "r²SCAN", "program": "dft", "energy_above_hull_meV_per_atom": 41, "magnetic_order": "none"}, "notes_on_the_results": {"notes": ["The free electrons' plasma energy is 2.94 eV (3.4 along a, 2.9 along b and 2.4 along c). The plasmon is given for light polarised along a, where the crystal conducts best. With the transitions between bands, the lowest plasmon lies at 7.25 eV, where that polarisation's ε₁ rises through zero and ε₂, with the free electrons' part, is 1.2. By axis, the lowest plasmons are: 7.25 eV along a, none under 8 eV (a zero at 0.64 eV is too damped) along b and 7.20 eV (a zero at 0.38 eV is too damped) along c.", "For light polarised along a, the ε₂ of the transitions between bands is already over 1 at 0.3 eV, the lowest energy that is looked at, so no onset is given. A clear window, in which it stays under 1 just above the plasmon, is looked for only where the plasmon lies under 5 eV.", "At 633 nm, by axis, ε is −7.0 + 17i along a, −1.1 + 11i along b and 2.5 + 13i along c. Depending on the polarisation, it reflects 61% along a, 46% along b and 44% along c, a contrast of 17 points.", "Between 0.5 and 5 eV, a small sphere of it in water absorbs with its most prominent peak at 4.66 eV, where its cross-section for each volume is 146 μm² per μm³ and ε is −2.6 + 1.7i for the polarisation that absorbs most. The sphere's plasmon needs ε₁ near −3.5 and a small ε₂.", "From 1.28 eV to 2.47 eV, ε₁ is negative for one polarisation and positive for another, and that is the widest of several such stretches. But to count as hyperbolic it has to be larger in size than ε₂ in both, and no such range is 0.05 eV wide. Within that stretch it comes nearest at 1.60 eV, where ε is −6.6 + 23i along a, −0.60 + 16i along b and 3.5 + 14i along c."]}, "run_times": {"this_property": ["r²SCAN single point with independent-particle optics (8 atoms, 336 k-points, 168-point k-mesh for the optics, 144 bands, k·p interpolation between the k-points): 2.1 min on 4 vCPUs (AMD EPYC)."]}}